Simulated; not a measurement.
{"series": "Capture at the levels of As_N in wurtzite AlN", "what_changes": "the charge", "about": "These values are gathered from the members' own records, and the series may have further members that aren't given here. A pair of members is compared in the methods that have both. The methods disagree on it if two put it in opposite orders, each by more than any stated margin, and it's otherwise too close to tell if one is within that margin. Signs are counted likewise. A percentage is null where the mean size is within the margin. Agreement between methods doesn't show that they're right.", "quantities": [{"quantity": "the level above the valence band, in eV", "methods_and_checks": ["DFT, in supercells of 120 to 224 sites, with the screened hybrid HSE06, r²SCAN with 1/ε∞ of exact exchange (DD-r²SCAN), the middle-range hybrid HISS and plain r²SCAN. Each has its own band edges and its own curves, along the line between the two charges' minima. A small v is a vacancy. HSE06's levels passed their lab check, missing 55 measured ones, mostly in Si, Ge and GaN, by 0.13 eV on average (10% of the gap), while HISS's and r²SCAN's failed it. HSE06's differences within a host missed by 0.14 eV, nearly their own mean size, its only three in oxides were about 0.4 eV too shallow, and no gate oxide or silicon nitride was checked."], "members": [{"member": "(+3/+2)", "note": "Its own record has further notes. It's outside the gap in r²SCAN.", "HSE06": 0.38, "DD-r²SCAN": 0.76, "HISS": 0.84}, {"member": "(+2/+1)", "note": "Its own record has further notes.", "HSE06": 0.62, "DD-r²SCAN": 1.03, "HISS": 0.91, "r²SCAN": 0.16}, {"member": "(+1/0)", "HSE06": 1.24, "DD-r²SCAN": 1.7, "HISS": 1.61, "r²SCAN": 0.76}]}, {"quantity": "the mean of the two charges' relaxation energies, in eV", "methods_and_checks": ["DFT, in supercells of 120 to 224 sites, with the screened hybrid HSE06, r²SCAN with 1/ε∞ of exact exchange (DD-r²SCAN), the middle-range hybrid HISS and plain r²SCAN. Each has its own band edges and its own curves, along the line between the two charges' minima. A small v is a vacancy. These missed their lab check: 20 in HSE06, mostly in GaN, were too large by 0.17 eV on average (53% of their mean), as an offset and not a factor, though changes within a host were good to 28%."], "members": [{"member": "(+3/+2)", "note": "Its own record has further notes.", "HSE06": 1.86, "DD-r²SCAN": 1.95, "HISS": 2.13, "r²SCAN": 1.63}, {"member": "(+2/+1)", "note": "Its own record has further notes.", "HSE06": 0.67, "DD-r²SCAN": 0.71, "HISS": 0.75, "r²SCAN": 0.59}, {"member": "(+1/0)", "HSE06": 0.78, "DD-r²SCAN": 0.84, "HISS": 0.89, "r²SCAN": 0.7}], "agreement": {"margin": 0.03, "all methods": {"on_each_member's_sign": {"disagree": 0}, "on_each_pair's_order": {"disagree": 0}}, "DD-r²SCAN against HSE06": {"on_each_member's_sign": {"disagree": 0}, "on_each_pair's_order": {"disagree": 0}, "mean_difference": 0.0633, "mean_absolute_difference_as_percent_of_the_mean_size": 5.7, "mean_absolute_difference_in_changes_between_members_as_percent_of_their_mean_size": 4.2}, "HISS against HSE06": {"on_each_member's_sign": {"disagree": 0}, "on_each_pair's_order": {"disagree": 0}, "mean_difference": 0.153, "mean_absolute_difference_as_percent_of_the_mean_size": 13.9, "mean_absolute_difference_in_changes_between_members_as_percent_of_their_mean_size": 16.0}, "r²SCAN against HSE06": {"on_each_member's_sign": {"disagree": 0}, "on_each_pair's_order": {"disagree": 0}, "mean_absolute_difference_as_percent_of_the_mean_size": 11.8, "mean_absolute_difference_in_changes_between_members_as_percent_of_their_mean_size": 12.6}}}, {"quantity": "the classical barrier to capturing a hole, in eV, where the level is in the gap and the curves give one under 2.5", "methods_and_checks": ["DFT, in supercells of 120 to 224 sites, with the screened hybrid HSE06, r²SCAN with 1/ε∞ of exact exchange (DD-r²SCAN), the middle-range hybrid HISS and plain r²SCAN. Each has its own band edges and its own curves, along the line between the two charges' minima. A small v is a vacancy. These missed their lab check: half of 16 in HSE06 were 0.12 to 2.3 eV where the measured activation energy is under 0.09, so a high one doesn't show that the real capture is slow."], "members": [{"member": "(+3/+2)", "note": "Its own record has further notes."}, {"member": "(+2/+1)", "note": "Its own record has further notes. DD-r²SCAN's and HISS's rest on an extended curve.", "HSE06": 0.0, "DD-r²SCAN": 0.05, "HISS": 0.02, "r²SCAN": 0.08}, {"member": "(+1/0)", "note": "HSE06's, DD-r²SCAN's, HISS's and r²SCAN's rest on an extended curve.", "r²SCAN": 0.01}]}]}